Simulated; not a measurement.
{"material": "amorphous Sb₂₅Ge₂₁Se₅₄", "nominal_atomic_percent": {"Ge": 21.0, "Sb": 25.0, "Se": 54.0}, "how_its_cells_were_made": "A learned potential (a NEP) cooled 6 melts of about 100 atoms (starting temperature 1200 K) at 0.7 K/ps, under 0.3 GPa, and another, PET-MAD, annealed them. VASP, in r²SCAN+rVV10 without spin, then relaxed each glass's atoms and volume at 0 K. The melts were cooled under a load, which was chosen to bring six trial glasses near their measured densities. So fast a quench leaves more disorder than a real glass has, and the composition may really crystallise or unmix.", "cell": "Number 6 of 6. One cell's values scatter about the glass's.", "atoms_in_the_cell": {"Ge": 22, "Sb": 26, "Se": 56}, "structure": {"method": "A learned potential's quench, last relaxed in r²SCAN+rVV10 by our DFT code.", "cubic_cell_side_angstrom": 14.515, "positions_angstrom": {"Ge": [[3.84, 4.92, 10.72], [4.55, 1.54, 4.58], [5.57, 8.45, 11.11], [7.42, 5.33, 9.02], [6.41, 6.56, 12.52], [5.22, 4.57, 5.8], [12.05, 0.95, 7.93], [6.06, 0.39, 1.53], [3.82, 3.22, 7.52], [12.72, 8.87, 0.3], [4.33, 7.83, 0.61], [6.98, 9.1, 9.09], [3.04, 9.86, 4.31], [8.88, 5.26, 4.93], [9.47, 7.59, 11.79], [3.86, 13.56, 12.21], [12.87, 2.1, 3.18], [7.73, 11.57, 5.2], [3.34, 11.08, 12.94], [3.17, 0.82, 13.79], [11.52, 11.42, 13.48], [5.96, 11.79, 10.42]], "Sb": [[1.13, 6.39, 2.46], [10.07, 3.81, 9.17], [8.35, 0.72, 8.13], [14.15, 12.59, 5.86], [13.12, 12.33, 9.69], [0.81, 1.36, 10.86], [1.06, 2.1, 5.6], [8.18, 2.06, 13.81], [1.63, 8.43, 0.54], [9.93, 2.39, 6.63], [9.7, 9.01, 3.71], [7.96, 5.42, 1.19], [1.79, 7.85, 9.62], [13.59, 9.08, 6.37], [10.06, 12.92, 3.15], [8.34, 13.78, 12.91], [14.44, 13.67, 2.29], [4.61, 6.76, 4.25], [11.32, 0.87, 11.96], [12.36, 8.44, 9.82], [3.69, 11.65, 1.18], [5.08, 9.69, 7.18], [1.28, 10.62, 2.38], [12.09, 5.64, 2.53], [10.93, 3.15, 13.87], [13.99, 6.99, 13.31]], "Se": [[3.94, 0.92, 6.81], [12.04, 10.74, 7.69], [8.79, 7.52, 9.12], [5.89, 14.11, 10.86], [1.6, 13.51, 4.34], [4.89, 9.36, 2.48], [10.43, 9.63, 0.08], [11.72, 6.44, 11.54], [3.3, 8.26, 11.81], [11.17, 10.99, 11.2], [10.74, 6.91, 5.13], [5.04, 6.35, 9.23], [5.86, 10.59, 12.53], [12.33, 2.62, 9.95], [10.9, 2.91, 2.04], [7.85, 11.35, 2.84], [7.42, 6.66, 3.38], [13.59, 3.7, 4.79], [6.44, 13.07, 0.08], [5.74, 12.04, 6.35], [9.11, 13.45, 5.55], [8.36, 5.34, 11.96], [4.71, 4.92, 12.93], [8.43, 2.18, 10.35], [7.17, 7.58, 0.03], [4.01, 11.01, 9.18], [4.35, 2.78, 9.82], [6.46, 2.92, 4.6], [2.3, 13.85, 10.4], [4.64, 2.08, 0.64], [1.56, 3.94, 7.38], [1.81, 2.56, 12.92], [13.68, 14.29, 12.19], [14.51, 1.66, 1.58], [8.53, 9.5, 6.0], [8.14, 1.42, 1.86], [0.05, 9.24, 11.0], [2.0, 7.57, 4.72], [7.06, 6.03, 6.6], [3.96, 5.67, 1.98], [10.89, 13.66, 9.11], [11.59, 10.91, 3.84], [13.73, 10.99, 14.25], [14.42, 14.24, 7.89], [1.17, 10.59, 6.8], [13.19, 8.12, 2.6], [13.83, 7.05, 8.04], [1.51, 5.39, 10.58], [13.67, 4.96, 0.38], [1.81, 13.59, 0.27], [2.78, 2.88, 3.77], [12.35, 0.11, 4.31], [10.27, 6.53, 0.91], [8.04, 11.17, 9.57], [10.73, 13.54, 14.27], [5.11, 14.01, 3.51]]}}, "density": {"method": "The volume that VASP's r²SCAN+rVV10 gave after the learned potential's quench.", "known_error": "It was about 4% under the measured density in 32 chalcogenide glasses and films.", "g_per_cm3": 4.99}, "thermal_conductivity": {"method": "Calculated by the harmonic theory of Allen and Feldman, in r²SCAN+rVV10 without spin, by our plane-wave PAW DFT code. That relaxed the cell's atoms again at its volume, to 0.003 eV/Å, and found its force constants by perturbation theory, at 300 eV and Γ. They were interpolated to 4×4×4 wavevectors, with the long-ranged forces of the Born charges. A mode's diffusivity sums its couplings to the others by the heat flux, and we gave that sum's delta function a Gaussian's standard deviation of 0.35 meV, which is four spacings of the lower half of the modes. The modes have Bose–Einstein statistics, and the structure is frozen at every temperature. Anharmonicity, the long free paths of sound waves, any electrons' heat and a film's interfaces are left out.", "known_error": "It usually reads low, and it failed its check on changes. For about 35 chalcogenide glasses and films at room temperature, it gave a median of about 0.75 of the measured value, and 0.6 to 1.15 for eight in ten. Most bulk selenides read about 0.7, as did Ge₂Sb₂Te₅, the best-measured film, while one laboratory's films and two Te-rich glasses mostly read high. It followed the changes among bulk Ge–Ga–Se glasses, but among like tellurides it did worse than assuming none. Other temperatures are unchecked, and many such glasses soften or crystallise below 600 K.", "at_300_k_w_per_m_k": 0.164, "along_x_y_and_z_at_300_k_w_per_m_k": [0.175, 0.155, 0.162], "by_temperature_w_per_m_k": {"100 K": 0.148, "150 K": 0.157, "200 K": 0.161, "250 K": 0.163, "300 K": 0.164, "400 K": 0.165, "500 K": 0.166, "600 K": 0.166}}, "dielectric_response": {"method": "Perturbation theory in r²SCAN+rVV10 by our DFT code, on one shifted k-point, with the ions' part from the harmonic modes at Γ. One soft mode can dominate that part in a cell.", "known_error": "These weren't checked against measurements, and defect levels in a quenched cell's gap can inflate them. In 99 chalcogenide cells the electronic constant was a median 6% above that of a method in VASP, and the static one 9%. In this cell, the program warned that the k-points may be too few for this response.", "electronic_dielectric_constant": 11.3, "static_dielectric_constant": 25.7, "mean_born_charges_e": {"Ge": 2.21, "Sb": 2.41, "Se": -1.99}}, "run_times": ["r²SCAN+rVV10 relaxation, perturbation theory with a field and Allen–Feldman sums in our DFT code (104 atoms): 1,185 s on 16 vCPUs (AMD EPYC)."]}